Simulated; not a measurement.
{"formula": "Pa2BrCl8", "space_group": "C2/m", "property": "relaxed structure and formation energy", "method": {"name": "r²SCAN+rVV10", "program": "dft", "known_error": "On compounds of Pa to Cm in our tests, with or without rVV10, it missed over 50 measured formation enthalpies by 0.07 to 0.08 eV per atom and 147 volumes by 2.2% on average. Its competing phases and elements may have used any of our builds. Put on one zero, their energies agreed within 0.13 meV per atom in nine of ten, but about one magnetic run in fifty ended in another state."}, "notes": ["The values with spin–orbit coupling rest on a further run, with no atom moved and the spins started along c. All the others leave it out. With Pa to Cm we haven't tested the coupling's effect on the formation energy against measurement, and it can differ much between functionals and between programs.", "The hull is built from a list of measured and predicted phases of these elements, in the same method. Most of those were relaxed by a learned potential and then loosely by DFT, which in a few left the potential's cell as it was.", "In our tests the cohesive energies of Th to Cm missed by up to 1 eV per atom.", "A label such as Cl1 counts that element's sites, in the structure's order.", "Our list of phases has no other structure of this formula, so none was compared.", "Few compounds of Pa have been made, so a missing competing phase is likelier than usual.", "A partly filled 5f shell has several states in r²SCAN, and a calculation can end in one that is up to 0.1 eV per atom above the lowest, with another gap and another ranking of the magnetic orders.", "The moments on protactinium are the spins alone, without the orbital moment, which opposes the spin and is usually as large or larger. The real moments on protactinium, and their order, may be quite different, or they may vanish.", "Protactinium has no stable isotope, so this crystal is radioactive.", "r²SCAN+rVV10 can choose the wrong magnetic order, or give one to a crystal that really has none."], "caution": "Some of these results are doubtful; see the notes after them.", "structure": {"cell": {"a": 7.407, "b": 11.389, "c": 9.038, "beta": 81.27}, "sites": [["Pa", "4i", 0.1334, 0, 0.2837], ["Br", "2a", 0, 0, 0], ["Cl", "4i", 0.2147, 0, 0.5634], ["Cl", "4i", 0.4672, 0, 0.1885], ["Cl", "8j", 0.1206, 0.22, 0.2885]], "relaxed_in": "r²SCAN+rVV10", "before_relaxation": {"source": "a calculated one from the Alexandria database", "space_group": "C2/m", "cell": {"a": 10.22, "b": 11.168, "c": 9.022, "beta": 92.72}, "sites": [["Pa", "4i", 0.1046, 0, 0.3035], ["Br", "2a", 0, 0, 0], ["Cl", "4i", 0.1502, 0, 0.6013], ["Cl", "4i", 0.342, 0, 0.2483], ["Cl", "8j", 0.0929, 0.2247, 0.3002]]}}, "values": {"formation_energy_eV_per_atom": -2.062, "energy_above_hull_meV_per_atom": 93, "cohesive_energy_eV_per_atom": 4.4, "band_gap_eV": 0.42, "gap_is_direct": true, "least_direct_gap_eV": 0.42, "density_g_per_cm3": 3.64, "volume_Å3_per_atom": 34.26, "magnetic_order": "ferromagnetic", "kind_of_order_is_decided_in_this_method": false, "net_moment_μB_per_formula_unit": 1.0, "formation_energy_with_spin_orbit_eV_per_atom": -2.072, "band_gap_with_spin_orbit_eV": 0.33, "dimensions_of_bonding": 1, "is_polar": false, "nearest_neighbours_Å": {"Pa–Cl": 2.49, "Pa–Br": 2.88}, "neighbours": {"Pa": "5 Cl at 2.49 to 2.73 Å and 1 Br at 2.88 Å [PaCl₅Br octahedron, angles 82 to 99°]", "Br": "2 Pa at 2.88 Å (180° apart)", "Cl1": "2 Pa at 2.69 and 2.73 Å (98° apart)", "Cl2": "1 Pa at 2.49 Å", "Cl3": "1 Pa at 2.51 Å"}, "lowest_mixture_of_other_formulas": [{"formula": "PaCl4", "space_group": "I4_1/amd", "share_of_atoms": 0.455, "formation_energy_eV_per_atom": -2.295, "structure_is_from": "the Materials Project"}, {"formula": "PaCl5", "space_group": "C2/c", "share_of_atoms": 0.436, "formation_energy_eV_per_atom": -2.158, "structure_is_from": "the Materials Project"}, {"formula": "PaBr5", "space_group": "P2_1/c", "share_of_atoms": 0.109, "formation_energy_eV_per_atom": -1.562, "structure_is_from": "the Materials Project"}], "energy_above_that_mixture_meV_per_atom": 93}, "notes_on_the_results": {"notes": ["DFT reaches this structure both by itself and after a learned potential has taken the relaxation's first steps. No distortion of lower symmetry was looked for, except any that an order of spins or orbitals brings, so the crystal may be unstable against one.", "The lowest orders that were compared lie within 1 meV per magnetic atom of each other, so in this method the crystal would order only below about 10 K, if at all, unless other pairs of spins couple more strongly.", "The crystal's relaxation moved far from the starting structure.", "Through its 1 Br and 5 Cl, Pa shares an edge with 1 Pa, and a corner with 1 Pa (Pa–Br–Pa 180°).", "The strongest bonds, judged by their lengths, form chains, and the shortest contact between those is Cl–Cl at 3.37 Å.", "The formation energy is relative to tetragonal Pa, solid Br₂ and Cl₂ molecules.", "The magnetic order is undecided, since the lowest states are too close to rank with confidence.", "The band gap is direct, at the zone-boundary point k = (0, 1, 0.5). Both edges of the gap belong to the majority spin. The valence bands are as high at the zone-boundary point k = (0, 0, 0.5), to within 0.01 eV. The conduction bands are as low at the zone-boundary point k = (0.5, 0.5, 0.5), to within 0.01 eV. r²SCAN puts the filled 5f levels of protactinium too high and the empty ones too low, so the real gap may be much wider than r²SCAN's, as it was by 1.5 to 2 eV in our tests of three dioxides. Here k is in the reciprocal axes of the conventional cell.", "Spin–orbit coupling changes the gap by at most a third, and on average narrows the direct gaps by under a third of the least one, so the bands are taken not to be inverted by it."]}, "run_times": {"relaxation_and_ground_state": ["The learned potential PET-MAD, first guess at the structure, which DFT may not use (11 atoms): 14 s on 4 vCPUs (AMD EPYC).", "r²SCAN+rVV10 single point, 3 runs (11 atoms): from 12 s (63 k-points, light settings) to 25 s (24 k-points, spin-polarised) on 4 vCPUs (Intel Xeon), summing to 60 s.", "r²SCAN+rVV10 single point, 26 runs (spin-polarised): from 8 s (11 atoms, 64 k-points, light settings) to 40 s (44 atoms, 16 k-points, light settings) on 16 vCPUs (Intel Xeon), summing to 7.9 min.", "r²SCAN+rVV10 relaxation, 9 runs (spin-polarised): from 10 s (11 atoms, 63 k-points, 2 steps) to 66 s (11 atoms, 100 k-points, 8 steps) on 16 vCPUs, summing to 4.9 min.", "r²SCAN+rVV10 single point with band energies, 3 runs (11 atoms, spin-polarised): from 9 s (30 k-points, bands at 17 k-points) to 40 s (240 k-points, bands at 115 k-points) on 16 vCPUs (Intel Xeon), summing to 75 s.", "r²SCAN+rVV10+SOC single point with band energies, 2 runs (11 atoms, 30 k-points): 22 s (with a search for the band edges over many further k-points) and 35 s (bands at 17 k-points) on 16 vCPUs (Intel Xeon).", "Together these used 4.1 vCPU-hours."]}}